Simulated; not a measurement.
{"film": "amorphous In–Zn oxide (In:Zn = 1:3)", "defect": "an oxygen vacancy", "method": "Plane-wave PAW DFT in VASP 6.6.1, with the potentials In_d, Ga_d_GW, Zn, O and H, at 450 eV, in a periodic amorphous cell of about 72 metal atoms, made self-consistent at the one k-point (¼, ¼, ¼). Each run begins with a rough one in PBEsol, which in a charged cell gives a BRMIX warning, as it starts from neutral atoms. Every run is a single point at a structure that r²SCAN relaxed in our DFT code, in a cell that a learned potential had quenched. A defect's structure is a minimum from a search about one site. It needn't be the lowest there, nor its charge the stable one. The cell has one defect for about 100 O, and a uniform background cancels any charge. Its O are matched to the perfect film's by the least movement, which also names any vacant site, and a distance from the defect is from the nearest of that site and its H. r²SCAN and LAK are meta-GGAs, and HSE06 is a screened hybrid. A quadrupole coupling, as NMR sees it, is C_Q = eQV_zz/h, where V_zz is the largest principal value in size of the electric field gradient at the nucleus, with the atoms at rest and no spin. η is that tensor's asymmetry, from 0 to 1, and near 1 the sign of C_Q means little. Q is 2.85783 for ²H, −25.58 for ¹⁷O, 772 for ¹¹⁵In, 107 for ⁷¹Ga and 122 for ⁶⁷Zn, in mb (Pyykkö, Mol. Phys. 116, 1328, 2018), the last good to 8%. The cores are frozen, so their polarisation is left out. The atoms described are any H, any hydroxyl's O, the nearest metal to any H on metal and, where electrons are trapped, the nearby metal or pair of metals whose spheres gain most s electrons in r²SCAN. Beside an H, those must also match the metals that hold the electrons in our DFT code. If that leaves no O or no metal, the most changed one is added, which is that within 4 Å whose 1s level the defect moves most, up or down. In, Ga and Zn count as bonded to O within 2.65, 2.35 and 2.5 Å, and to H within 2.45, 2.2 and 2.25, and H to O within 1.3.", "film's_making": "The film is modelled by 7 cubic, periodic and stoichiometric cells of 153 atoms, with no surface and no hydrogen of their own. A learned potential cooled each from a melt, at 30 K/ps from 1,900 to 700 K, at no pressure. Most compositions were cooled more slowly, but those like this one then tend to crystallise. 3 more of this film's cells were dropped for beginning to crystallise. r²SCAN relaxed the cells to zero pressure, though a cube keeps a shear stress of about 1 GPa, and aged them: it put a vacancy (neutral, and +2) or a proton at each O, or a hydride beside each metal atom, relaxed, undid that and relaxed again, and kept any form that was over 0.04 eV lower with no O–O or metal–metal bond. A wider search can still find lower ones. A sputtered or ALD film isn't made so, and its structure may differ.", "known_errors": "Against PySCF's r²SCAN with all electrons in 11 small molecules, the gradients at In, Ga and Zn were on average 10 to 12% too small with the usual potentials, and 2 to 4% with semicore ones, which free the next s and p shells. With either they were about 4% too small at O, and 3% too large at H. In four cells of amorphous InGaZnO₄, semicore potentials raised In's by 10%, Ga's by 9% and Zn's by 4%. No value here is corrected for that. In five defects' cells with the usual potentials, a cutoff of 600 eV or four k-points moved an element's in r²SCAN by under 1% on average. No larger cell was tried, and no second code has repeated a film.", "lab_check": "Against seven measured couplings of Zn, Ga and O in crystalline oxides and hydroxides, r²SCAN's median miss was 20%, which misses our bar of 15%, LAK's 20% and HSE06's 18%. r²SCAN's were 20 to 26% too small at three Ga, 43% at the one Zn, and up to 17% too large at three O. With semicore potentials, which we tried afterwards, its median miss was 18%. We found none at In or H, or in a film.", "series": "Quadrupole couplings: oxygen vacancies in amorphous In–Zn oxide (In:Zn = 1:3)", "cell": {"name": "cell 5, site 138", "atoms_with_no_defect": "In18 Zn54 O81", "side_Å": 12.4, "film's_density_g/cm³": 6.03}, "charge": "+2", "metals_about_the_vacant_site_in_the_perfect_film": "In3Zn", "atoms_within_4_Å_of_the_defect_or_described_below,_by_their_numbers_in_this_cell,_xyz_in_Å": "the vacant site: 0.00 0.00 0.00; O 101: 0.22 -1.17 -1.15; O 147: 0.90 0.20 1.70; In 1: -1.68 -0.04 -1.01; Zn 55: 0.78 -1.78 1.19; In 10: 1.30 0.51 -1.95; O 73: -0.60 1.54 -2.07; In 12: -0.17 2.00 1.85; O 91: -2.08 1.04 2.14; O 142: 2.62 1.60 -0.77; O 116: -1.00 -2.87 1.11; O 139: -3.25 -0.92 0.14; In 6: 2.86 1.13 1.62; O 104: -1.16 3.26 0.56; O 85: 2.56 -2.48 0.60; O 123: -2.23 -1.44 -2.48; O 109: -3.11 1.63 -1.04; O 74: 2.93 -0.85 -2.23; In 16: -0.30 -1.93 -3.28; O 77: 1.79 2.98 1.64; Zn 64: 0.97 -0.30 3.71; In 8: 2.38 -2.73 -1.55; O 148: 0.61 -2.15 3.26", "about_this_form": ["The film doesn't go back once this defect is undone, so its changes include a lasting rearrangement."], "nuclei": [{"nucleus": "¹⁷O of atom 101", "is": "the most changed O within 4 Å", "neighbours_(and_how_many_O_each_metal_has)": "In at 2.16 Å (5 O), In at 2.21 Å (5 O), In at 2.32 Å (5 O), Zn at 2.48 Å (5 O)", "from_the_defect_Å": 1.65, "in_the_perfect_film": "Zn at 1.90 Å (4 O), In at 2.10 Å (5 O), In at 2.12 Å (6 O)", "moved_from_there_Å": 1.31, "in_the_perfect_film_in_r²SCAN": {"C_Q_MHz": -3.05, "η": 0.77}, "C_Q_MHz": {"r²SCAN": -2.32, "LAK": -2.3, "HSE06": -2.39}, "η": {"r²SCAN": 0.22, "LAK": 0.19, "HSE06": 0.23}}, {"nucleus": "¹¹⁵In of atom 8", "is": "the most changed metal within 4 Å", "neighbours": "O at 2.07, 2.08, 2.17, 2.23 and 2.24 Å; nearest metal Zn at 3.08 Å", "from_the_defect_Å": 3.94, "in_the_perfect_film": "O at 2.08, 2.08, 2.12, 2.27, 2.28 and 2.34 Å; nearest metal Zn at 3.02 Å", "moved_from_there_Å": 0.21, "in_the_perfect_film_in_r²SCAN": {"C_Q_MHz": -218, "η": 0.51}, "C_Q_MHz": {"r²SCAN": 305, "LAK": 304, "HSE06": 319}, "η": {"r²SCAN": 0.93, "LAK": 0.94, "HSE06": 0.94}}], "other_atoms_within_4_Å": {"columns": "the atom (and its neighbours), its distance from the defect in Å, C_Q in MHz in the perfect film in r²SCAN, the same here in r²SCAN, LAK and HSE06, and η here in r²SCAN", "rows": ["O 147 (In2Zn2) 1.93 1.97 -2.15 -1.98 -2.28 0.50", "In 1 (5 O) 1.96 -135 261 254 277 0.28", "Zn 55 (5 O, was 4 O) 2.28 -24.6 10.5 10.8 10.9 0.69", "In 10 (5 O) 2.40 -154 258 255 274 0.54", "O 73 (In2Zn2) 2.65 -2.71 2.87 -2.70 3.05 0.99", "In 12 (5 O, was 6 O) 2.73 -348 180 177 191 0.98", "O 91 (In2Zn2) 3.16 2.43 2.58 2.41 2.64 0.36", "O 142 (In3Zn, was In2Zn2) 3.17 -2.71 -3.09 -2.85 -3.26 0.96", "O 116 (Zn4, was InZn3) 3.24 2.48 4.41 4.17 4.52 0.79", "O 139 (In2Zn2) 3.38 2.49 3.18 3.07 3.34 0.12", "In 6 (6 O, was 5 O) 3.48 177 -234 -232 -246 0.53", "O 104 (In2Zn) 3.50 4.67 4.52 4.14 4.79 0.18", "O 85 (InZn3) 3.62 2.81 4.26 4.07 4.45 0.22", "O 123 (In2Zn2) 3.63 -2.11 1.35 1.30 1.44 0.67", "O 109 (In3Zn) 3.66 -2.05 -1.95 -1.85 -2.05 0.23", "O 74 (In3) 3.78 4.33 3.30 3.03 3.54 0.91", "In 16 (5 O) 3.82 294 286 283 301 0.43", "O 77 (In2Zn2) 3.85 -1.56 1.61 1.53 1.75 0.71", "Zn 64 (4 O) 3.85 29.0 25.6 26.1 26.0 0.21", "O 148 (Zn4) 3.95 -2.72 2.50 2.32 2.61 0.51"]}, "run_times": ["r²SCAN ground state, with core levels and field gradients, in VASP, 2 runs (152 to 153 atoms): 571 to 574 s each on 16 vCPUs (AMD EPYC, Intel Xeon).", "LAK ground state, with core levels and field gradients, in VASP (152 atoms): 538 s on 16 vCPUs (AMD EPYC).", "HSE06 ground state, with core levels and field gradients, in VASP (152 atoms): 2,571 s on 16 vCPUs (AMD EPYC)."]}